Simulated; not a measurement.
{"formula": "ScTiZnGa", "space_group": "F-43m", "property": "magnetic ordering temperature, exchange couplings and magnons", "method": {"name": "r²SCAN linear response, with a classical Monte Carlo", "program": "The DFT code and UppASD 6.0.2"}, "notes": ["The spins are turned slightly, with all the electrons free to relax, and the energy is mapped on E = −Σ J e·e over pairs of unit vectors, so a positive J favours parallel spins.", "The model leaves out anisotropy, which can hold a collinear order against a small gain.", "The Curie–Weiss temperature is much rougher than an ordering temperature, and can have the wrong sign where couplings compete.", "A coupling's neighbours are the number of such pairs that an atom of its first site has, on average.", "The remaining notes are on the crystal's structure and ground state.", "r²SCAN can give a metal moments that are too large, or that the real one lacks, and can choose the wrong order."], "caution": "Some of these results are doubtful; see the notes after them.", "values": {"neel_temperature_K": null, "mean_field_temperature_K": null, "curie_weiss_temperature_K": -207, "model_keeps_the_order": false, "magnon_bandwidth_meV": null, "mean_spins_with_what_they_induce_μB": {"Ti": 1.4}, "chief_couplings": [{"pair": "Ti–Ti", "distance_Å": 4.58, "neighbours": 4, "spins": "opposed", "J_meV": -10.6}, {"pair": "Ti–Ti", "distance_Å": 4.58, "neighbours": 4, "spins": "parallel", "J_meV": -5.9}, {"pair": "Ti–Ti", "distance_Å": 4.58, "neighbours": 4, "spins": "opposed", "J_meV": -2.9}, {"pair": "Ti–Ti", "distance_Å": 6.48, "neighbours": 4, "spins": "parallel", "J_meV": 7.5}, {"pair": "Ti–Ti", "distance_Å": 6.48, "neighbours": 2, "spins": "opposed", "J_meV": 2.7}, {"pair": "Ti–Ti", "distance_Å": 7.94, "neighbours": 8, "spins": "parallel", "J_meV": 0.25}, {"pair": "Ti–Ti", "distance_Å": 7.94, "neighbours": 16, "spins": "half opposed", "J_meV": -0.03}, {"pair": "Ti–Ti", "distance_Å": 9.17, "neighbours": 12, "spins": "67% opposed", "J_meV": -1.0}, {"pair": "Ti–Ti", "distance_Å": 10.25, "neighbours": 24, "spins": "67% opposed", "J_meV": {"from": -0.7, "to": 0.9}}, {"pair": "Ti–Ti", "distance_Å": 12.13, "neighbours": 48, "spins": "33% opposed", "J_meV": {"from": -0.14, "to": 0.38}}, {"pair": "Ti–Ti", "distance_Å": 16.53, "neighbours": 4, "spins": "opposed", "J_meV": 0.5}, {"pair": "Ti–Ti", "distance_Å": 16.53, "neighbours": 68, "spins": "65% opposed", "J_meV": 0.0}]}, "structure": {"cell": {"a": 6.484}, "sites": [["Sc", "4a", 0, 0, 0], ["Ti", "4b", 0.5, 0.5, 0.5], ["Zn", "4c", 0.25, 0.25, 0.25], ["Ga", "4d", 0.75, 0.75, 0.75]], "relaxed_in": "r²SCAN", "starting_structure": "a calculated one from the Open Quantum Materials Database"}, "ground_state": {"method": "r²SCAN", "program": "dft", "energy_above_hull_meV_per_atom": 79, "magnetic_order": "antiferromagnetic"}, "notes_on_the_results": {"notes": ["In this calculation it is a metal.", "All of one atom's couplings add up to: Ti +62.2 meV. In such a sum each counts as positive where it favours this order. The model fades them out between 12 and 24 Å, and each sum is of the faded ones, though the chief couplings are given whole. Pairs that the crystal's symmetry relates have different couplings in this order, which no Heisenberg model on a rigid lattice would give. One cause may be that the order strains the cell, so that the pairs' lengths differ from those listed by up to 0.25 Å. The couplings are therefore averaged, and then add up to: Ti +41.5 meV. In the model, parallel spins lie 48 meV per spin above this order, with the structure held.", "Cooled in UppASD, the model ends in another collinear order, 3.8 meV per spin below this order. That gain is 15.4% of the cooled state's energy. In that state the Ti–Ti pairs at 4.58 Å that are opposed in this order have a mean cosine of 0.00, and the Ti–Ti pairs at 4.58 Å that are parallel in this order have a mean cosine of −1.00. That is for the averaged couplings. With those that were calculated, a small turn lowers this order's energy markedly, so a canted state or another order may lie lower.", "In a classical Monte Carlo (UppASD) the cooled state orders at 98 K, against 190 K in mean field. Since that state isn't the collinear order that was calculated, neither of its temperatures is given as a value. Couplings from small turns may not hold so far from the calculated order, so they suggest only that turning some spins would lower it. The order's stiffness depends on distant couplings, which fade out of the model between 12 and 24 Å, so the Monte Carlo's figure is rough.", "The response is on a k-mesh of 432 points, with a smearing of 0.1 eV.", "A metal's distant couplings converge slowly. In our test on 142 metals of up to 16 atoms, by the force theorem, a k-mesh 1.5 times as fine, with the couplings faded out by 36 Å, changed the mean-field temperature by a median 1%. It changed those stiffnesses and magnon speeds that we would give as values by a median 3%, and one in ten by over 14%, and it reversed the order's stability against small turns in 9 of the metals.", "The remaining notes are on the crystal's structure and ground state.", "In its magnetic order, a distortion strains the crystal by up to 2.8%, which is averaged out in the structure that is given."]}, "run_times": {"this_property": ["r²SCAN single point (16 atoms, 75 k-points, spin-polarised, light settings): 17 s on 4 vCPUs (AMD EPYC).", "r²SCAN single point with exchange couplings (16 atoms, 432 k-points, spin-polarised): 15 min on 16 vCPUs (Intel Xeon).", "UppASD, classical Heisenberg Monte Carlo temperature scan with the model's ground state (4 spins and 1,756 couplings per cell, supercells of some thousands of spins): 7.7 min on 2 vCPUs (AMD EPYC).", "Together these used 4.3 vCPU-hours."]}}